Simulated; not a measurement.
{"formula": "C16H10Fe4O12S4", "space_group": "P-1", "property": "Mössbauer parameters", "of": {"nucleus": "57Fe"}, "method": {"name": "r²SCAN+rVV10", "program": "dft", "known_error": "In our tests its isomer shifts missed 37 measured ones by 0.07 mm/s on average, and its splittings were typically a quarter off, but far more in FeSi, FeP and FeSe and where d orbitals are nearly degenerate."}, "notes": ["The parameters are for atoms at rest. Velocities are for the γ ray of 14.41 keV. The splitting has the sign of eQVzz, for the excited level's tabulated quadrupole moment Q of +160 mb (Stone, IAEA, INDC(NDS)-0833, 2021). A site's number counts its element's sites in the structure's order.", "The isomer shift is against α-iron, at room temperature, from the density at the nucleus by a straight line that is fitted to the measured shifts of 37 sites.", "The remaining notes are on the crystal's structure and ground state.", "In a crystal of molecules, the gap in r²SCAN+rVV10 was typically 35 to 45% narrower than by G₀W₀ in our tests."], "values": {"sites": {"Fe1": {"isomer_shift_mm_per_s": -0.19, "quadrupole_splitting_mm_per_s": -0.89, "Vzz_1e21_V_per_m2": -5.36, "asymmetry": 0.11, "Vzz_axis": "towards a neighbouring C"}, "Fe2": {"isomer_shift_mm_per_s": -0.2, "quadrupole_splitting_mm_per_s": -0.85, "Vzz_1e21_V_per_m2": -5.08, "asymmetry": 0.26, "Vzz_axis": "towards a neighbouring C"}}, "mean_isomer_shift_mm_per_s": -0.19}, "structure": {"cell": {"a": 8.161, "b": 9.12, "c": 9.671, "alpha": 85.23, "beta": 70.76, "gamma": 65.58}, "sites": [["Fe", "2i", 0.1581, 0.2667, 0.1316], ["Fe", "2i", 0.1843, 0.9959, 0.2251], ["H", "2i", 0.14, 0.4084, 0.5792], ["H", "2i", 0.2459, 0.4614, 0.403], ["H", "2i", 0.3405, 0.1152, 0.5043], ["H", "2i", 0.3841, 0.3708, 0.5183], ["H", "2i", 0.4531, 0.1649, 0.3284], ["C", "2i", 0.0592, 0.9631, 0.6938], ["C", "2i", 0.0925, 0.6265, 0.8134], ["C", "2i", 0.1679, 0.2453, 0.9491], ["C", "2i", 0.1955, 0.9019, 0.0684], ["C", "2i", 0.2312, 0.4265, 0.1189], ["C", "2i", 0.2872, 0.8214, 0.315], ["C", "2i", 0.2692, 0.3713, 0.4841], ["C", "2i", 0.3225, 0.2044, 0.4218], ["O", "2i", 0.1696, 0.2319, 0.8316], ["O", "2i", 0.2187, 0.9318, 0.643], ["O", "2i", 0.1993, 0.8446, 0.9657], ["O", "2i", 0.2546, 0.5594, 0.7785], ["O", "2i", 0.2779, 0.53, 0.1128], ["O", "2i", 0.3524, 0.707, 0.3716], ["S", "2i", 0.1243, 0.2081, 0.3696], ["S", "2i", 0.4345, 0.0527, 0.1086]], "relaxed_in": "r²SCAN+rVV10", "starting_structure": "a measured one from the Crystallography Open Database"}, "ground_state": {"method": "r²SCAN+rVV10", "program": "dft", "energy_above_hull_meV_per_atom": 272, "magnetic_order": "none"}, "notes_on_the_results": {"notes": ["By Löwdin's projections, Fe1's d orbitals hold 6.91 electrons, and dxy + dx²−y² − (dxz + dyz)/2 − dz² is −0.17, with z along the axis of Vzz; Fe2's d orbitals hold 6.91 electrons, and dxy + dx²−y² − (dxz + dyz)/2 − dz² is −0.17, with z along the axis of Vzz. These counts move charge from anions to cations, so they compare only between sites with like neighbours, and to about 0.03 electron. A positive imbalance makes Vzz more positive, but uneven p orbitals, which aren't counted, often outweigh it.", "The remaining notes are on the crystal's structure and ground state.", "Its volume ends 9% smaller than in the measured structure from which it began. The calculation leaves out thermal and zero-point expansion."]}, "run_times": {"this_property": ["r²SCAN+rVV10 single point with electric field gradients (46 atoms, 75 k-points): 35 s on 16 vCPUs (AMD EPYC).", "r²SCAN+rVV10 single point (46 atoms, 75 k-points): 43 s on 16 vCPUs (AMD EPYC).", "Together these used 21 vCPU-minutes."]}}